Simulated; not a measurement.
{"formula": "Ca6Sb3As", "space_group": "P2_1/c", "property": "spin–orbit splittings at the band edges", "method": {"name": "r²SCAN with spin–orbit coupling", "program": "dft", "known_error": "In our tests on 11 semiconductors with no atom heavier than tellurium, r²SCAN's split-off energies were typically 5% under the measured ones (in Carrier and Wei, arXiv:cond-mat/0403409), while its gaps are usually too narrow, and its spin splittings have had only one test against measurement (Sakano et al., arXiv:1205.3005)."}, "notes": ["The bands, and so the gap, were made self-consistent with spin–orbit coupling, with no atom moved.", "The crystal has an inversion, which with time reversal keeps every level twofold, so no band's spins are split.", "The remaining notes are on the crystal's structure and ground state.", "The gap in r²SCAN+rVV10 is typically 20 to 30% too narrow, by our tests."], "structure": {"cell": {"a": 7.615, "b": 8.109, "c": 13.138, "beta": 124.8}, "sites": [["Ca", "4e", 0.1299, 0.1819, 0.4367], ["Ca", "4e", 0.2421, 0.701, 0.4237], ["Ca", "4e", 0.4003, 0.073, 0.2574], ["Sb", "2a", 0, 0, 0], ["Sb", "4e", 0.2222, 0.0742, 0.7461], ["As", "2d", 0.5, 0, 0.5]], "relaxed_in": "r²SCAN+rVV10", "starting_structure": "a calculated one from the Alexandria database"}, "values": {"r²SCAN_gap_without_the_coupling_eV": 1.32, "r²SCAN_gap_with_the_coupling_eV": 1.25, "valence_top_at": "Γ", "conduction_bottom_at": "Γ", "valence_spin_splitting_meV": 0, "valence_spin_splitting_coefficient_α_eV_Å": 0, "conduction_spin_splitting_meV": 0, "conduction_spin_splitting_coefficient_α_eV_Å": 0}, "ground_state": {"method": "r²SCAN+rVV10", "program": "dft", "energy_above_hull_meV_per_atom": 73, "magnetic_order": "none"}, "notes_on_the_results": {"notes": ["Without the coupling, neither edge is a threefold level that lies clear of the other bands, so no split-off energy is given."]}, "run_times": {"this_property": ["r²SCAN single point (20 atoms, 18 k-points): 15 s on 4 vCPUs (AMD EPYC).", "r²SCAN single point (20 atoms, 60 k-points): 15 s on 16 vCPUs (AMD EPYC).", "r²SCAN single point with band energies, 2 runs (20 atoms, 18 k-points): 16 s (bands at 22 k-points) and 23 s (bands at 68 k-points) on 16 vCPUs (AMD EPYC).", "r²SCAN+SOC single point with band energies (20 atoms, 18 k-points, with a search for the band edges over many further k-points): 28 s on 16 vCPUs (AMD EPYC).", "Together these used 23 vCPU-minutes."]}}